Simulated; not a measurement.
{"fragment": "(CH3)3CNH", "formula": "C4H10N", "face": "HfN(100)", "about": "Part of a network of reactions for the thermal atomic layer deposition of HfN on itself. The slab was cut from the crystal at rev-vdW-DF2's lattice (a = 4.529 Å), and is 6.9 Å thick, with its lowest 50% of atoms held and Hf and N outermost. In rev-vdW-DF2 it had the lowest surface energy of 6 endings with the film's own formula, of 6 low-index faces that aren't polar, each in its smallest cell. In rev-vdW-DF2's tests of this slab with Cl, CO and an adatom, a finer k-mesh than the energies' moved an energy of adsorption by up to 0.02 eV (1.1%), a wider cell (where the site was the same) by 0.01 eV (0.6%), and more held layers by 0.07 eV (3.0%), where the percentages are of those energies' mean size. Its low work function can bring the program's warning of density in the vacuum, but 7.5 Å more vacuum moved the energies of NH₃, NH₂ and Br by at most 0.001 eV (0.1% of their binding). Vibrations are taken on a rigid slab, so by the reduced mass the stretch of a bond to one of its N, other than H's, can be a quarter or more too low.", "method": "Plane-wave PAW DFT. rev-vdW-DF2 made the structures and vibrations, from starts that learned potentials proposed, and r²SCAN+rVV10, optB88-vdW and RPBE are single points on those structures. optB88-vdW is close kin to rev-vdW-DF2, so their agreement shows little, and RPBE has no dispersion, so it binds large fragments too weakly. A star marks what is adsorbed. Each fragment is alone in its cell on a clean face, where a film that grows is crowded and rough. Energies are electronic, with no zero-point energy unless they say so. The slab is Hf40N40, with its lowest 40 atoms held, in a cell of 1.03 nm² by 25 Å, with a dipole correction. Its k-mesh is 2×2 shifted for structures and 3×3 for energies, which are extrapolated from a Gaussian smearing of 0.2 eV. Each energy had a search for lower electronic states. rev-vdW-DF2's also tested for a magnet, and the other methods have spin only where it found one. Free molecules and solids were relaxed in rev-vdW-DF2 too, in cells and meshes of their own, and each method has one cutoff for them and the slab. Atoms count as bonded within 1.22 times the sum of their covalent radii plus 0.1 Å, and hollows of different stacking aren't told apart. Wavenumbers are with the slab held still, so by the reduced mass the stretch of a bond to one of its atoms is too low, by up to about half where that atom is much the lighter.", "search": "The learned potential PET-MAD relaxed 112 starts, which were made by docking it at random sites. It then tried 96 changes to the lowest. Another learned potential relaxed 144 more starts. DFT relaxed 5 of the proposed structures.", "known_errors": ["Against 9 binding energies of H, O and small molecules on Ru, Rh and Ir, derived from measurements, the mean absolute error was 0.33 eV (29% of the mean size) in rev-vdW-DF2, 0.49 (43%) in r²SCAN+rVV10, 0.33 (29%) in optB88-vdW and 0.29 (25%) in RPBE. In rev-vdW-DF2, all of them were too strong. RPBE's error is mostly that of NH₃ and two alkanes, which it binds too weakly or not at all. In rev-vdW-DF2, 7 differences between them of over 0.2 eV (0.61 on average) were 25% off, and 100% had the right sign. So rev-vdW-DF2 missed our pass mark (0.2 eV and 25%, with differences under 50% off and 85% right in sign). Trends between faces are barely tested. No measured case had a halogen, a precursor or a large ligand, or was on Mo or a compound.", "A random 75 early fragments were searched again, about three times as hard and from another seed. In rev-vdW-DF2 that found a state over 0.1 eV lower (3% of a mean formation energy) in 6 of them, by at most 0.8 eV. The larger ones among them had had about 50 to 65 starts on PET-MAD, where later ones have 112."], "formation_energy_eV": {"reaction": "4 CH4(g) + NH3(g) → (CH3)3CNH* + 4.5 H2(g)", "rev-vdW-DF2": 1.28, "r²SCAN+rVV10": 1.32, "optB88-vdW": 1.07, "RPBE": 2.79, "range": "1.72 eV, 107% of their mean size (0.25 eV without RPBE)", "signs": "agree"}, "in_rev-vdW-DF2": {"bonded": "N to 1 Hf", "bonds_to_the_slab_Å": {"N14–Hf(s)": [2.09]}, "own_bonds_Å": {"C1–C5": 1.54, "C5–C6": 1.54, "C5–C10": 1.54, "C5–N14": 1.46}, "bader_charge_e": -0.66, "bader_charges_e": {"C1": 0.02, "C5": 0.4, "C6": -0.02, "C10": 0.02, "N14": -1.2}, "work_function_eV": {"clean": 2.87, "with_it": 2.79}, "d_band_centre_of_the_bonded_atoms_when_clean_eV": 1.44, "largest_move_of_a_slab_atom_Å": 0.3, "wavenumbers_cm-1": "33 62 70 83 170 223 242 288 303 321 365 381 444 501 531 753 880 882 931 960 987 1014 1137 1181 1197 1294 1334 1335 1360 1411 1423 1435 1439 1448 1483 2856 2918 2925 2936 2983 2990 2995 2998 3001 3332", "poses_and_their_eV_above_it_on_the_structures_mesh": [["N to 1 Hf", 0.0], ["N to 2 Hf", 0.08]], "structure_Å": "C1 0.00 0.00 4.04; H2 -0.22 1.01 4.43; H3 0.34 -0.63 4.87; H4 0.82 0.09 3.31; C5 -1.25 -0.58 3.35; C6 -0.91 -1.99 2.82; H7 -0.64 -2.67 3.65; H8 -0.02 -1.93 2.16; H9 -1.77 -2.42 2.30; C10 -2.39 -0.72 4.37; H11 -3.28 -1.15 3.89; H12 -2.66 0.27 4.77; H13 -2.10 -1.36 5.22; N14 -1.67 0.29 2.25; H15 -2.02 1.16 2.66; Hf(s) -1.68 0.37 0.16"}, "run_times": ["a search for a fragment's poses with the learned potential PET-MAD (95 atoms): 625 s on 16 vCPUs (Intel Xeon).", "relaxations with a learned potential, and not DFT (95 atoms): 30 s on one shared H100.", "rev-vdW-DF2 relaxation of a slab, 6 runs (80 to 95 atoms): 41 to 560 s each on 16 vCPUs (AMD EPYC, Intel Xeon).", "rev-vdW-DF2 single point on a slab, with a search for lower electronic states, 3 runs (80 to 95 atoms): 50 to 641 s each on 16 vCPUs (AMD EPYC, Intel Xeon).", "r²SCAN+rVV10 single point on a slab, with a search for lower electronic states, 2 runs (80 to 95 atoms): 185 to 396 s each on 16 vCPUs (AMD EPYC, Intel Xeon).", "optB88-vdW single point on a slab, with a search for lower electronic states, 2 runs (80 to 95 atoms): 68 to 255 s each on 16 vCPUs (AMD EPYC, Intel Xeon).", "RPBE single point on a slab, with a search for lower electronic states, 2 runs (80 to 95 atoms): 60 to 62 s each on 16 vCPUs (AMD EPYC).", "rev-vdW-DF2 force constants of an adsorbate by finite differences in the DFT code, 3 runs (95 atoms): 767 to 826 s each on 16 vCPUs (AMD EPYC, Intel Xeon)."]}